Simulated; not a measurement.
{"formula": "NdCoGe", "space_group": "P4/nmm", "property": "Bader charges", "method": {"name": "r²SCAN, with Bader's analysis of the density", "program": "our DFT code", "known_error": "In our tests on ten compounds of lanthanides with 4f in the core, our DFT code's charge on the lanthanide was 0.03 to 0.08 e higher than VASP's, and no other element's differed by more."}, "notes": ["Sites are numbered by element in the order of the structure's list, and are given only where an element's atoms differ by 0.05 e or more.", "A range is over the atoms of one site, which the magnetic order or its distortion makes unlike.", "A Bader charge is not an oxidation state: in a salt it's usually smaller, and in an alloy it also counts how the atoms share the space.", "Our own script averages the atoms' charges, and gives any maximum of the density on a bond between two like atoms of a non-metal or metalloid to those atoms.", "Electrons between the atoms, as in an electride, count as an atom's unless the density has a maximum there.", "The remaining notes are on the crystal's structure and ground state.", "Nd is calculated as trivalent, with its 4f electrons held in the core, so their moment and levels are left out. Its PAW file is pslibrary's, regenerated with an added f projector that was set by agreement with VASP.", "r²SCAN puts the magnetic metals Cr, Fe and Co too low in energy beside many of their compounds, so one that has been made can seem unstable, most of all where that element is among its competing phases.", "r²SCAN can give a metal moments that are too large, or that the real one lacks, and can choose the wrong order."], "caution": "The crystal's structure or ground state is in some doubt; see the notes after the results.", "structure": {"origin_choice": 2, "cell": {"a": 4.279, "c": 6.599}, "sites": [["Nd", "2c", 0.25, 0.25, 0.3052], ["Co", "2a", 0.75, 0.25, 0], ["Ge", "2c", 0.25, 0.25, 0.8089]], "relaxed_in": "r²SCAN", "starting_structure": "a measured one from the Crystallography Open Database"}, "values": {"mean_charges_e": {"Nd": 1.36, "Co": -0.29, "Ge": -1.07}, "charges_of_unlike_sites_e": {"Ge": {"from": -1.1, "to": -1.04}}, "mean_basin_volumes_Å3": {"Nd": 22.0, "Co": 14.0, "Ge": 24.4}}, "ground_state": {"method": "r²SCAN", "program": "our DFT code", "energy_above_hull_meV_per_atom": 26, "magnetic_order_without_4f_moments": "antiferromagnetic"}, "notes_on_the_results": {"notes": ["The remaining notes are on the crystal's structure and ground state.", "Learned potentials relaxed some other structures of this formula and put them higher, and DFT didn't calculate them, so one may still be lower.", "In its magnetic order, a distortion shifts atoms by up to 0.04 Å, which is averaged out in the structure that is given."]}, "run_times": {"this_property": ["Our DFT code, r²SCAN single point with Bader charges (24 atoms, 256 k-points, spin-polarised): 2.5 min on 16 vCPUs (AMD EPYC)."]}}